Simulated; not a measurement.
{"formula": "CrNi3Pt", "space_group": "C2/m", "property": "Bader charges", "method": {"name": "r²SCAN, with Bader's analysis of the density", "program": "our DFT code", "known_error": "In our tests on over 100 crystals, our DFT code's and VASP's mean charges of an element differed by 0.01 e in the median, and by about 0.3 e at most, in perchlorates, where our DFT code's match a calculation with all the electrons."}, "notes": ["Sites are numbered by element in the order of the structure's list, and are given only where an element's atoms differ by 0.05 e or more.", "A Bader charge is not an oxidation state: in a salt it's usually smaller, and in an alloy it also counts how the atoms share the space.", "Our own script averages the atoms' charges, and gives any maximum of the density on a bond between two like atoms of a non-metal or metalloid to those atoms.", "Electrons between the atoms, as in an electride, count as an atom's unless the density has a maximum there.", "The values leave out spin–orbit coupling.", "The remaining notes are on the crystal's structure and ground state.", "r²SCAN puts the magnetic metals Cr, Fe and Co too low in energy beside many of their compounds, so one that has been made can seem unstable, most of all where that element is among its competing phases.", "r²SCAN can give a metal moments that are too large, or that the real one lacks, and can choose the wrong order."], "caution": "The crystal's structure or ground state is in some doubt; see the notes after the results.", "values": {"mean_charges_e": {"Cr": 0.87, "Ni": 0.02, "Pt": -0.91}, "charges_of_unlike_sites_e": {"Ni1": 0.12, "Ni2": 0.07, "Ni3": -0.15}, "mean_basin_volumes_Å3": {"Cr": 9.9, "Ni": 11.0, "Pt": 17.6}}, "structure": {"cell": {"a": 13.248, "b": 3.611, "c": 5.164, "beta": 101.21}, "sites": [["Cr", "4i", 0.0006, 0, 0.264], ["Ni", "4i", 0.2021, 0, 0.8394], ["Ni", "4i", 0.206, 0, 0.3608], ["Ni", "4i", 0.3959, 0, 0.4486], ["Pt", "4i", 0.3945, 0, 0.9475]], "relaxed_in": "r²SCAN", "starting_structure": "a calculated one from the Alexandria database"}, "ground_state": {"method": "r²SCAN", "program": "our DFT code", "energy_above_hull_meV_per_atom": 104, "magnetic_order": "ferrimagnetic"}, "notes_on_the_results": {"notes": ["The remaining notes are on the crystal's structure and ground state.", "In its magnetic order, a distortion shifts atoms by up to 0.02 Å, which is averaged out in the structure that is given."]}, "run_times": {"this_property": ["Our DFT code, r²SCAN single point with Bader charges (10 atoms, 756 k-points, spin-polarised): 4.2 min on 16 vCPUs (Intel Xeon)."]}}